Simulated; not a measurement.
{"formula": "VO", "space_group": "Pmmn", "property": "relaxed structure and ground state", "method": {"name": "r²SCAN", "program": "ABINIT 10.8.3", "in_general": "The crystal is relaxed with density functional theory in ABINIT, a plane-wave PAW code, using r²SCAN, a meta-GGA functional, with spin. DFT starts from a learned potential's guess (PET-MAD or PET-OMat) where that lies near the starting structure, and from the starting structure too where the guess goes far. A few collinear magnetic orders are tried wherever a moment survives, and the relaxation keeps the starting symmetry unless such an order lowers it. All this is at 0 K, for perfectly ordered crystals, without zero-point energy, spin–orbit coupling, a Hubbard U or long-range dispersion forces. ABINIT's PAW files are the JTH set, which was made with PBE.", "caveats": ["With this program's PAW files, the formation energies of some oxides, nitrides and fluorides lay 0.04 to 0.07 eV per atom from another program's in tests.", "Real VO has many of both its V and its O sites empty. This is the ideal structure, with none empty."]}, "values": {"volume_Å3_per_atom": 9.79, "density_g_per_cm3": 5.68, "formation_energy_eV_per_atom": -2.211, "band_gap_eV": 1.52, "least_direct_gap_eV": 1.91, "magnetic_order": "antiferromagnetic", "net_spin_moment_μB_per_formula_unit": 0.0, "largest_atomic_spin_moment_μB": 2.05}, "structure": {"origin_choice": 2, "cell": {"a": 3.156, "b": 4.252, "c": 2.918}, "sites": [["V", "2a", 0.25, 0.25, 0.2041], ["O", "2b", 0.25, 0.75, 0.2912]], "relaxed_in": "r²SCAN", "starting_structure": "a calculated one from the Materials Project", "before_relaxation": {"space_group": "Fm-3m", "cell": {"a": 4.419}, "sites": [["V", "4a", 0, 0, 0], ["O", "4b", 0.5, 0.5, 0.5]]}}, "notes_on_the_results": {"notes": ["Relaxed VO: space group Pmmn, 4 atoms in the primitive cell, 9.79 Å³ per atom, 5.68 g/cm³", "The crystal began in space group Fm-3m with 2 atoms in the primitive cell, and lost some of that symmetry.", "Neighbours: V has 6 O (4 at 2.14 and 2 at 2.16 Å) [VO₆ octahedron, angles 85 to 95°]. O has 6 V (4 at 2.14 and 2 at 2.16 Å). The shortest V–V distance is 2.90 Å.", "Formation energy: −2.211 eV per atom, from bcc V (space group Im-3m) and O₂ molecules.", "Magnetism: antiferromagnetic, with no net moment. Spins are opposed in all of the V–V pairs at 2.91 Å and in none at 3.16 Å. The spins form (001) layers 1.2 to 1.7 Å apart, two up and two down. In the usual cubic axes of the undistorted crystal, they are (110) layers. The pairs that O bridges at over 140° are V–O–V at 4.25 Å (166°), all parallel; and V–O–V at 4.30 Å (179°), all opposed. The moments within atomic spheres, whose radii are about 0.4 of each atom's shortest bond and so grow with it, are V ±2.05 μB.", "This is the lowest state found from nine collinear starts. On the structure relaxed from parallel spins, rougher runs with fewer k-points give the states these energies in meV per V, by the share of V–V pairs that are opposed: 2/3 at 3.09 Å and 1/3 at 4.37 Å, −383; 2/3 at 3.09 Å and none at 4.37 Å, −358; 7/12 at 3.09 Å and half at 4.37 Å, −344; this order (half at 3.09 Å and 2/3 at 4.37 Å), −321; half at 3.09 Å and all at 4.37 Å, −317; parallel, 0. With each relaxed and with the full k-points, this state lies 455 meV per V below parallel spins. The order that is lowest in the list was relaxed too, and ended clearly higher. The list leaves out further states, from −220 up. In the list, the state at 0 is a metal.", "Band gap (r²SCAN): 1.52 eV, indirect. The least direct gap is 1.91 eV. That is in the zone of the magnetic cell, which is twice as large as the crystal's primitive cell and folds its bands."]}, "run_times": {"this_calculation": ["The learned potential PET-OMat, first guess at the structure, which DFT may not use (2 atoms): 6 s on 4 vCPUs (AMD EPYC).", "ABINIT, r²SCAN single point, 15 runs: from 20 s (2 atoms, 9×9×9 k-mesh, light settings) to 4.0 min (8 atoms, 256 k-points, spin-polarised, light settings) on 16 vCPUs, summing to 25 min.", "The learned potential PET-OMat, finite-difference Hessian to precondition DFT's relaxation, 10 runs: from 8 s to 9 s (both of those: 8 atoms) on 4 vCPUs (AMD EPYC), summing to 83 s.", "ABINIT, r²SCAN relaxation, 10 runs (spin-polarised): from 81 s (4 atoms, 196 k-points, 2 steps) to 7.7 min (8 atoms, 60 k-points, 5 steps) on 16 vCPUs, summing to 38 min.", "ABINIT, r²SCAN single point with band energies (8 atoms, 240 k-points, bands at 208 k-points, spin-polarised): 4.0 min on 16 vCPUs (Intel Xeon).", "Together these used 18 vCPU-hours."]}}